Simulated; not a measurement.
{"formula": "La2O3", "space_group": "Ia-3", "property": "a dopant's or impurity's charge states, levels and formation energy", "of": {"defect": "Cl on O's site"}, "series": ["Guests on O's site in La2O3 (Ia-3)", "Cl on O's site in different crystals"], "results": {"r²SCAN": {"method": {"name": "r²SCAN supercell at one k-point, searched from several starting structures in PBEsol, corrected for its size, and set against HSE06's band edges, with the energies of the states that are stable or nearly so from a larger supercell of 160 atoms", "program": "VASP 6.6.1 for the supercells and the alignment of the band edges, and our DFT code for the host's permittivities, gap in HSE06 and competing phases, with our own scripts for the search, the relaxations and the size correction", "known_error": "As it's run here, 16 levels of single donors were 0.12 eV from measured ones on average, or 39% of their mean depth. It gave no value for 4 more, which may be the harder ones. The tests of the method as it's run here weren't blind: the calculation, and our rules for which values count, were refined after results on those cases had been seen, though nothing was fitted to them. With earlier builds and no larger supercell, a blind test missed our pass mark on 20 donors, whose depths were 0.15 eV from measured ones on average (75% of the mean depth). Formation energies were checked only for 8 interstitial 3d metals in Si, and were 0.43 eV (16%) from measured ones on average, and mostly too low.", "formation_energies": "They are VASP's, all lowered by 0.12 eV, which is our DFT code's difference from it on single points at a charge of +1, each with its own elements. That is because VASP's PAW files here are lighter."}, "values": {"host_band_gap_in_HSE06_eV": 4.92, "stable_charges": [1, 0], "further_charges_may_be_stable": true, "transition_levels": [{"charges": "+1/0", "above_valence_band_eV": null, "below_conduction_band_eV": null}], "formation_energy_with_fermi_level_at_valence_band_top_eV": {"+1": -2.57, "0": null}, "formation_energy_with_fermi_level_in_mid_gap_eV": -0.11, "growth_for_these_energies": {"favours_the_defect": "most", "chemical_potentials_from_elements_at_0_K_eV": {"Cl": -4.39, "O": -6.12}, "in_equilibrium_with": ["elemental La", "solid LaOCl from the Materials Project"]}, "unpaired_electrons": {"+1": 0, "0": 1}}, "bader_charges": {"method": "Bader's partition of r²SCAN's density in our DFT code, on VASP's structures and spins, in units of e. They are usually much smaller than formal charges.", "by_the_cell's_charge": {"+1": {"guest": -0.76, "atom_that_it_replaces": -1.4, "nearest_neighbours": [{"element": "La", "count": 4, "mean_charge": 2.08, "in_the_perfect_crystal": 2.1}, {"element": "O", "count": 4, "mean_charge": -1.4, "in_the_perfect_crystal": -1.4}]}}}, "second_code": {"method": "Our DFT code repeated the stable states in r²SCAN as single points on VASP's structures and spins, with its own PAW files and its own energies of the elements. It then searched each for a lower electronic state, with the spin free and the atoms held. The structures, the band edges, any change in a larger supercell and any hydrogen-like estimate are taken from the first calculation, so those aren't checked. For a localised carrier only the closed shell at its structure was repeated, since its energy is taken from that.", "formation_energy_from_the_elements_in_mid_gap": {"VASP_eV": 1.74, "dft_eV": 1.62, "difference_as_percent": -6.7}, "search_by_charge": {"+1": "It found no state more than 0.05 eV lower."}}}, "HSE06": {"method": {"name": "HSE06 supercell at one k-point, with the atoms relaxed from where r²SCAN left them after a search in PBEsol, and corrected for its size, with r²SCAN's changes of energy in a larger supercell of 160 atoms", "program": "Our DFT code, after the semilocal runs in VASP 6.6.1, with our own scripts for the search, the relaxations and the size correction", "known_error": "As it's run here, 19 levels of single donors were 0.10 eV from measured ones on average, or 32% of their mean depth. It gave no value for 1 more, which may be the harder ones. The tests of the method as it's run here weren't blind: the calculation, and our rules for which values count, were refined after results on those cases had been seen, though nothing was fitted to them. With an earlier build of VASP, no larger supercell and the atoms held, a blind test missed our pass mark on 20 donors, whose depths were 0.13 eV from measured ones on average (59% of the mean depth)."}, "values": {"host_band_gap_eV": 4.94, "stable_charges": null, "transition_levels": [{"charges": "+1/0", "above_valence_band_eV": null, "below_conduction_band_eV": null}]}}, "DD-RSH-CAM": {"method": {"name": "DD-RSH-CAM supercell at one k-point, with the atoms relaxed from where r²SCAN left them after a search in PBEsol, and corrected for its size, with r²SCAN's changes of energy in a larger supercell of 160 atoms", "program": "Our DFT code, after the semilocal runs in VASP 6.6.1, with our own scripts for the search, the relaxations and the size correction", "known_error": "As it's run here, 20 levels of single donors were 0.15 eV from measured ones on average, or 50% of their mean depth, and mostly too deep. The tests of the method as it's run here weren't blind: the calculation, and our rules for which values count, were refined after results on those cases had been seen, though nothing was fitted to them. With an earlier build of VASP, no larger supercell and the atoms held, a blind test missed our pass mark on 17 donors, whose depths were 0.19 eV from measured ones on average (79% of the mean depth)."}, "values": {"host_band_gap_eV": 6.22, "stable_charges": null, "transition_levels": [{"charges": "+1/0", "above_valence_band_eV": null, "below_conduction_band_eV": null}]}}}, "agreement": "This defect has settled charges or levels only in r²SCAN, so no other functional confirms them.", "formation_energy_from_the_elements_in_mid_gap": {"about": "The guest comes from its element at 0 K, and any atom that it replaces returns to its own, so no compound limits their chemical potentials. The Fermi level is in the middle of HSE06's gap, and each method has its own lowest charge there. The elements have r²SCAN's structures and magnetic orders in each method, but for weak moments and moves worth under 0.05 eV, and any change that r²SCAN found in a larger supercell is added in each. Unless it's noted otherwise, the r²SCAN and rev-vdW-DF2 values are VASP's, shifted by our DFT code's difference from it on single points in r²SCAN. The HSE06 value comes from the same code and supercells as its levels, with no dispersion forces. The rev-vdW-DF2 value comes from single points in VASP on r²SCAN's structures and spins, at each charge within 0.5 eV of the lowest in r²SCAN. HSE06's and rev-vdW-DF2's formation energies haven't been checked against measurements.", "r²SCAN": {"program": "VASP, shifted towards our DFT code", "charge": 1, "energy_eV": 1.62}, "HSE06": {"program": "our DFT code", "charge": 1, "energy_eV": 1.53, "by_charge_with_fermi_level_at_valence_band_top_eV": {"+1": -0.94}}, "rev-vdW-DF2": {"program": "VASP, shifted towards our DFT code", "charge": 1, "energy_eV": 1.78}, "agreement": {"on_the_sign": "they agree", "spread_eV": 0.25, "spread_as_percent_of_the_mean_size": 15}}, "explaining_quantities": {"about": "These are for the first supercell, and the charges that came out stable, except those whose energy is only an estimate. Each functional relaxes from the last one's structure, and stops once it's predicted to gain under 8 meV more (16 in r²SCAN, after its first step), so distances may be a few hundredths of an Å off its own minimum, or still the last one's. One k-point can split bonds that should be equal, by as much as 6% for a soft centre in a narrow gap, and so a splitting of that size doesn't show a real distortion. A guest's move off its site may be false too. Orbitals are Kohn–Sham ones at the supercell's one k-point, which misses the band edges, and count from that functional's own valence-band top with no correction for the cell's charge, so they aren't transition levels. The nearest atoms needn't all be bonded.", "host_band_edges_on_r²SCAN's_structure_with_the_mean_potentials_aligned": {"r²SCAN": {"valence_band_top_eV": 0.0, "conduction_band_bottom_eV": 3.9}, "HSE06": {"valence_band_top_eV": -0.68, "conduction_band_bottom_eV": 4.25}}, "host_static_permittivity_in_r²SCAN_principal_values": [17.3, 17.3, 17.3], "r²SCAN": {"moments_and_shares": "within VASP's atomic spheres", "nearest_atoms_of_the_replaced_atom_Å": {"La": [2.42, 2.42, 2.45, 2.5]}, "by_charge": {"+1": {"nearest_atoms_Å": {"La": [2.73, 2.77, 2.79, 3.0], "O": [3.06, 3.11, 3.3, 3.32, 3.38]}, "guest_off_its_site_Å": 0.43, "largest_move_of_a_host_atom_Å": 0.4, "the_cell's_moment_μB": 0, "highest_filled_orbital": {"eV": -0.09, "percent_on_the_guest": 0}, "lowest_empty_orbital": {"eV": 4.06, "percent_on_the_guest": 0}}, "0": {"is_settled": false, "nearest_atoms_Å": {"La": [2.71, 2.79, 2.8, 3.02], "O": [3.08, 3.1, 3.31, 3.35]}, "guest_off_its_site_Å": 0.46, "largest_move_of_a_host_atom_Å": 0.45, "percent_of_the_trapped_carrier_on_the_guest": 1}}}, "HSE06": {"moments_and_shares": "Hirshfeld's and Voronoi's, in our DFT code", "nearest_atoms_of_the_replaced_atom_Å": {"La": [2.42, 2.43, 2.45, 2.5]}, "by_charge": {"+1": {"is_settled": false, "nearest_atoms_Å": {"La": [2.7, 2.75, 2.78, 3.01], "O": [3.06, 3.11, 3.29, 3.32]}, "guest_off_its_site_Å": 0.43, "largest_move_of_a_host_atom_Å": 0.38, "the_cell's_moment_μB": 0, "highest_filled_orbital": {"eV": -0.09, "percent_on_the_guest": 0}, "lowest_empty_orbital": {"eV": 5.12, "percent_on_the_guest": 1}}, "0": {"is_settled": false, "nearest_atoms_Å": {"La": [2.7, 2.79, 2.79, 3.01], "O": [3.07, 3.11, 3.29, 3.34]}, "guest_off_its_site_Å": 0.45, "largest_move_of_a_host_atom_Å": 0.44, "the_cell's_moment_μB": 1, "moment_on_the_guest_μB": 0.01, "highest_filled_orbital": {"eV": 3.68, "percent_on_the_guest": 1}, "lowest_empty_orbital": {"eV": 5.17, "percent_on_the_guest": 2}}}}, "DD-RSH-CAM": {"moments_and_shares": "Hirshfeld's and Voronoi's, in our DFT code", "nearest_atoms_of_the_replaced_atom_Å": {"La": [2.41, 2.43, 2.45, 2.49]}, "by_charge": {"+1": {"is_settled": false, "nearest_atoms_Å": {"La": [2.69, 2.75, 2.78, 3.01], "O": [3.07, 3.11, 3.29, 3.33]}, "guest_off_its_site_Å": 0.44, "largest_move_of_a_host_atom_Å": 0.37, "the_cell's_moment_μB": 0, "highest_filled_orbital": {"eV": -0.1, "percent_on_the_guest": 0}, "lowest_empty_orbital": {"eV": 6.41, "percent_on_the_guest": 2}}, "0": {"is_settled": false, "nearest_atoms_Å": {"La": [2.7, 2.79, 2.79, 3.01], "O": [3.07, 3.11, 3.29, 3.34]}, "guest_off_its_site_Å": 0.45, "largest_move_of_a_host_atom_Å": 0.44, "the_cell's_moment_μB": 1, "moment_on_the_guest_μB": 0.01, "highest_filled_orbital": {"eV": 4.18, "percent_on_the_guest": 1}, "lowest_empty_orbital": {"eV": 6.47, "percent_on_the_guest": 2}}}}}, "structure": {"host": {"relaxed_in": "r²SCAN", "relaxed_by": "our DFT code", "cell": {"a": 11.379}, "sites": [["La", "8a", 0, 0, 0], ["La", "24d", 0.2789, 0, 0.25], ["O", "48e", 0.102, 0.1393, 0.6285]], "starting_structure": "a calculated one from the Materials Project"}, "defect_in_r²SCAN": {"supercell_vectors_Å": [[0.0, 0.0, -11.379], [0.0, 11.379, 0.0], [11.379, 0.0, 0.0]], "the_16_nearest_atoms_from_the_guest_by_charge_Å": {"+1": [["La", -1.09, 1.14, 2.22], ["La", 2.19, 0.74, -1.52], ["La", -0.93, -2.15, -1.52], ["La", 1.64, -1.93, 1.62], ["O", 0.6, -0.75, -2.91], ["O", -2.13, 2.24, 0.31], ["O", 0.63, -0.4, 3.21], ["O", 3.23, -0.7, 0.23], ["O", 0.68, -3.31, -0.11], ["O", 0.71, 2.34, -2.46], ["O", -2.49, -0.52, -2.44], ["O", -2.44, -0.71, 2.89], ["O", -2.36, -3.05, 0.23], ["O", 3.21, 2.35, -0.15], ["La", -0.92, 0.93, -3.77], ["O", 0.51, 2.72, 2.91]], "0, not settled": [["La", -1.1, 1.09, 2.22], ["La", -0.93, -2.16, -1.5], ["La", 2.22, 0.74, -1.54], ["La", 1.63, -1.95, 1.62], ["O", 0.59, -0.79, -2.91], ["O", -2.13, 2.23, 0.34], ["O", 0.62, -0.44, 3.22], ["O", 3.25, -0.75, 0.26], ["O", 0.62, 2.3, -2.42], ["O", 0.68, -3.34, -0.09], ["O", -2.49, -0.55, -2.43], ["O", -2.45, -0.75, 2.91], ["O", -2.36, -3.08, 0.24], ["O", 3.19, 2.29, -0.06], ["La", -0.92, 0.9, -3.75], ["O", 0.5, 2.69, 2.91]]}}}, "notes": {"on all the methods": ["Charges from +1 to −1 were calculated, in a supercell of 80 atoms whose images lie 11.4 Å apart. There, at one mean-value k-point, away from Γ, VASP relaxed 30 defect structures with PBEsol, and then, with r²SCAN, the best at each charge that the defect held. A relaxation stops, often at its first step in the second functional, once it is predicted to gain under 4 meV more in the first or 8 meV in the second (16 after its first step), and that gain is counted. One that runs out of steps may have up to 50 meV left. The size correction (after Kumagai and Oba) uses a static permittivity of 17.3. Of the structures in PBEsol, 16 began from random distortions, at charges of +1 and 0. Where PBEsol left other forms near the best there, the lowest few were relaxed in r²SCAN too. That stage found no clearly lower state that is counted.", "Much of the conduction-band bottom lies on La, whose 4f levels r²SCAN misplaces, so the defect's levels are less sure than usual. At a charge of −1 the extra electrons spread widely from each of the search's usual starting structures that settled in PBEsol, whose conduction band lies too low. So four distorted starting structures were relaxed again at a k-point where that band lies 0.29 eV higher. None gave a settled structure with those electrons localised in the gap. A DX centre isn't ruled out.", "Only the nearest neighbours are listed, so longer bonds may be left out.", "Every value leaves out spin–orbit coupling, which in r²SCAN hardly changes the host's gap.", "The host was relaxed with its symmetry kept. On a coarser k-mesh that both codes took, VASP's gap with the supercell's PAW files differs from our DFT code's in HSE06 by +0.018 eV (+0.4%), and in DD-RSH-CAM by −0.001 eV (+0.0%).", "DD-RSH-CAM's share of exact exchange comes from the electronic permittivity in r²SCAN, and wasn't made self-consistent. Fitted to the screening in the random-phase approximation on r²SCAN's bands, its inverse range is 1.35 Å⁻¹.", "The search can still miss a lower structure. In 91 settled defects of a random sample, twelve further random starting structures at each charge that they held lowered the least energy at some Fermi level by over 0.1 eV in 11, in r²SCAN's first supercell. The median of those falls was 0.4 eV (17% of the gap), and the largest 1.9 eV. Counting unstable charges too, 27 of 424 states fell by over 0.1 eV. This record's values include no such further random structures.", "To scale any error here, 0.1 eV is 2% of this crystal's gap in HSE06. The tests and other runs of ours that the methods' notes cite mostly used earlier builds of the programs."], "on r²SCAN": ["Aligned by the mean electrostatic potential, HSE06's valence-band top lies 0.67 eV below r²SCAN's, and its conduction-band bottom 0.35 eV above r²SCAN's, whose gap is 3.90 eV with the supercell's settings. Unless it is said below, a deep level stays put while those edges move, so its depth changes by that edge's shift.", "With r²SCAN, VASP also relaxed the states that are stable or nearly so in a larger supercell, of 160 atoms whose images lie 16.1 Å apart, and corrected them likewise. That changed their energies by −0.03 eV at +1, +0.01 eV at 0 and +0.01 eV at 0 with the electron trapped. The results include those changes, while the structures are the first cell's. Any other charge takes the change of the nearest one that was repeated without a trapped carrier. Counting from the valence-band top, the first cell alone gave (+1/0) at 4.09 eV. Not all of that is settled.", "It isn't known whether the defect can turn negative.", "At a charge of +1, it has 4 La at 2.73 to 3.00 Å and 4 O at 3.06 to 3.32 Å, where O had 4 La at 2.42 to 2.50 Å and 3 O at 3.10 Å, and lies 0.4 Å off the site. At a charge of 0 the defect has the localised electron. It is shared by two La, which close from 4.04 to 3.89 Å and hold 28% and 18% of its orbital.", "The following capture's numbers are only for information, and aren't settled, since the energy of one of its two charges isn't. At a charge of 0 the defect can capture a hole from the valence-band top, which frees 4.12 eV. The atoms then move, by 2.8 amu^½ Å in mass-weighted distance, and give 0.94 eV to phonons, so the emission peaks at 3.18 eV. That relaxation includes its change of +0.10 eV from the first supercell to the larger one in r²SCAN. Of the first supercell's 0.84 eV, 0.28 eV is the correction for the cell's size, mostly for the ions' polarisation beyond it. The motion and its forces are only those within the cell. By the forces that set off that motion, the phonons' mean energy is 46 meV, and so the Huang–Rhys factor is 21. That makes the band 0.49 eV wide at half its height in the cold, and 0.58 eV at 300 K. The two states' parabolas cross 2.7 eV up, which is the classical barrier to capture without light. Any error in HSE06's gap passes into these energies.", "At a charge of 0 the electron settles on La, whose empty 4f levels r²SCAN puts too low, so that charge's energy and levels aren't settled.", "These numbers aren't settled, and are only for information. With the Fermi level at the valence-band top, the formation energy came out at 1.55 eV at a charge of 0. A localised carrier's energy is from an orbital of the distorted cell without it, and moves with its band edge from r²SCAN to HSE06. Counted from the valence-band top, the runs put the level (+1/0) at 4.12 eV.", "Cl₂ and O₂ are taken as no richer than at 1000 K and 1 bar, and all else is at 0 K. With the Fermi level less than 2.57 eV above the valence-band top its energy is below zero, so it would form until it had pushed the Fermi level back.", "The supercell's shape and volume were held, and the strain around this Cl reaches its images, so the formation energies may be too high or too low.", "HSE06 often makes so wide a gap too narrow, by a few tenths of an eV or, in the widest, by over 2 eV, so levels may lie further from one edge or both than is given, and one just inside the true gap may be missed. The edges' error also passes into the formation energies of charged states, and of those with a shallow or localised carrier.", "The chemical potentials rest on energies at 0 K in r²SCAN, by our DFT code, of the elements, the host and any competing phases, each relaxed within its symmetry and searched for lower magnetic states in small cells. Those phases were picked from lists of known and predicted crystals by earlier calculations and learned potentials' estimates, so one may have been missed. Unmeasured cells that seem to be only the host with a little of the guest weren't counted."], "on HSE06": ["Our DFT code then relaxed the perfect cell and three of the defect's structures in HSE06, on the same lattice. The perfect cell's atoms moved by up to 0.01 Å, which gained 0.01 eV, and the defect's structures were given the same moves beforehand. The valence-band top and the gap of 4.94 eV are HSE06's by our DFT code for the crystal's own cell, whose atoms were relaxed likewise, but on a k-mesh and with its symmetry kept. That widened the gap by 0.02 eV.", "The study in r²SCAN has these doubts. At a charge of 0 the electron settles on La, whose empty 4f levels r²SCAN puts too low, so that charge's energy and levels aren't settled. The hybrid started only from its structures, so a level beside a charge of 0 isn't settled here either.", "At each structure's end our DFT code searched for a lower electronic state, with the net spin free. The atoms were held in that search, so it can miss a state that is lower only once they have moved. For the states that count it found none more than 0.03 eV lower.", "With r²SCAN, VASP also relaxed the states that are stable or nearly so in a larger supercell, of 160 atoms whose images lie 16.1 Å apart, and corrected them likewise. That changed their energies by −0.03 eV at +1 and +0.01 eV at 0. HSE06 wasn't run in that cell, and its energies at those charges are given the same changes. Any other charge takes the change of the nearest one that was repeated without a trapped carrier. Where its own electron is spread and not trapped, that state takes the change of the one without it.", "As the Fermi level rises through the gap, the defect's charge seems to go from +1 to 0. (+1/0) isn't settled, and came out 4.29 eV above the valence-band top and 0.66 eV below the conduction-band bottom. No negative state was found to be stable in the gap (but no starting structure put a second electron into the first one's distortion).", "Counting from the valence-band top, the study from r²SCAN's energies, in HSE06's gap of 4.92 eV on r²SCAN's structure, has (+1/0) at 4.12 eV. That study's energy at a charge of 0 isn't plain r²SCAN's, whose self-interaction tends to spread a carrier. The trapped electron's energy is taken from its orbital, as calculated in the same structure without that carrier. Not all of that study's levels are settled.", "At a charge of +1, it has 4 La at 2.70 to 3.01 Å and 3 O at 3.06 to 3.29 Å, where O had 4 La at 2.42 to 2.50 Å and 2 O at 3.09 Å, and lies 0.4 Å off the site. At a charge of 0, with one unpaired electron and 79% of the atoms' spin on four La, it has 4 La at 2.70 to 3.01 Å and 3 O at 3.07 to 3.29 Å, where O had 4 La at 2.42 to 2.50 Å and 2 O at 3.09 Å, and lies 0.5 Å off the site.", "The defect's own relaxation in HSE06 gained 0.02 eV at +1 and 0.01 eV at 0. With self-interaction taken out, the study in r²SCAN traps an electron 0.80 eV from the conduction-band bottom, at a charge of 0. Methods can differ by half an eV or more on such a carrier, even on one structure.", "The following capture's numbers are only for information, and aren't settled, since its level isn't. At a charge of 0 the defect can capture a hole from the valence-band top, which frees 4.29 eV. The atoms then move, by 2.9 amu^½ Å in mass-weighted distance, and give 0.96 eV to phonons, so the emission peaks at 3.32 eV. That relaxation includes its change of +0.10 eV from the first supercell to the larger one in r²SCAN. Of the first supercell's 0.86 eV, 0.21 eV is the correction for the cell's size, mostly for the ions' polarisation beyond it. The motion and its forces are only those within the cell. By the forces that set off that motion, the phonons' mean energy is 47 meV, and so the Huang–Rhys factor is 20. That makes the band 0.50 eV wide at half its height in the cold, and 0.59 eV at 300 K. The two states' parabolas cross 2.9 eV up, which is the classical barrier to capture without light. Any error in HSE06's gap passes into these energies.", "HSE06 often makes so wide a gap too narrow, by a few tenths of an eV or, in the widest, by over 2 eV, so levels may lie further from one edge or both than is given, and one just inside the true gap may be missed."], "on DD-RSH-CAM": ["Our DFT code then relaxed the perfect cell and three of the defect's structures in DD-RSH-CAM, on the same lattice. The perfect cell's atoms moved by up to 0.01 Å, which gained 0.02 eV, and the defect's structures were given the same moves beforehand. The valence-band top and the gap of 6.22 eV are DD-RSH-CAM's by our DFT code for the crystal's own cell, whose atoms were relaxed likewise, but on a k-mesh and with its symmetry kept. That widened the gap by 0.03 eV. DD-RSH-CAM's share of exact exchange falls from 100% at short range to 25% at long range, which is the inverse of the crystal's electronic permittivity, and is half way between at 0.4 Å.", "The study in r²SCAN has these doubts. At a charge of 0 the electron settles on La, whose empty 4f levels r²SCAN puts too low, so that charge's energy and levels aren't settled. The hybrid started only from its structures, so a level beside a charge of 0 isn't settled here either.", "At each structure's end our DFT code searched for a lower electronic state, with the net spin free. The atoms were held in that search, so it can miss a state that is lower only once they have moved. For the states that count it found none more than 0.03 eV lower.", "With r²SCAN, VASP also relaxed the states that are stable or nearly so in a larger supercell, of 160 atoms whose images lie 16.1 Å apart, and corrected them likewise. That changed their energies by −0.03 eV at +1 and +0.01 eV at 0. DD-RSH-CAM wasn't run in that cell, and its energies at those charges are given the same changes. Any other charge takes the change of the nearest one that was repeated without a trapped carrier. Where its own electron is spread and not trapped, that state takes the change of the one without it.", "As the Fermi level rises through the gap, the defect's charge seems to go from +1 to 0. (+1/0) isn't settled, and came out 5.17 eV above the valence-band top and 1.05 eV below the conduction-band bottom. No negative state was found to be stable in the gap (but no starting structure put a second electron into the first one's distortion).", "Counting from the valence-band top, the study from r²SCAN's energies, in HSE06's gap of 4.9 eV, has (+1/0) at 4.12 eV. That puts (+1/0) 0.80 eV below HSE06's conduction-band bottom. That study's energy at a charge of 0 isn't plain r²SCAN's, whose self-interaction tends to spread a carrier. The trapped electron's energy is taken from its orbital, as calculated in the same structure without that carrier. Not all of that study's levels are settled.", "At a charge of +1, it has 4 La at 2.69 to 3.01 Å and 2 O at 3.07 to 3.11 Å, where O had 4 La at 2.41 to 2.49 Å and 1 O at 3.09 Å, and lies 0.4 Å off the site. At a charge of 0, with one unpaired electron and 79% of the atoms' spin on four La, it has 4 La at 2.70 to 3.01 Å and 3 O at 3.07 to 3.29 Å, where O had 4 La at 2.41 to 2.49 Å and 2 O at 3.09 Å, and lies 0.5 Å off the site.", "The defect's own relaxation in DD-RSH-CAM gained 0.02 eV at +1 and 0.02 eV at 0. With self-interaction taken out, the study in r²SCAN traps an electron 0.80 eV from the conduction-band bottom, at a charge of 0. Methods can differ by half an eV or more on such a carrier, even on one structure.", "The following capture's numbers are only for information, and aren't settled, since its level isn't. At a charge of 0 the defect can capture a hole from the valence-band top, which frees 5.17 eV. The atoms then move, by 2.8 amu^½ Å in mass-weighted distance, and give 0.98 eV to phonons, so the emission peaks at 4.18 eV. That relaxation includes its change of +0.10 eV from the first supercell to the larger one in r²SCAN. Of the first supercell's 0.88 eV, 0.21 eV is the correction for the cell's size, mostly for the ions' polarisation beyond it. The motion and its forces are only those within the cell. By the forces that set off that motion, the phonons' mean energy is 49 meV, and so the Huang–Rhys factor is 20. That makes the band 0.52 eV wide at half its height in the cold, and 0.60 eV at 300 K. The two states' parabolas cross 4.4 eV up, which is the classical barrier to capture without light. Any error in DD-RSH-CAM's gap passes into these energies.", "In our tests on oxides of Zn, Cd or main-group metals, DD-RSH-CAM's gap was usually wider than the measured one, in nine of them by 0.7 eV on average. So this gap may be too wide, and levels may lie nearer one edge or both than is given."]}, "run_times": ["HSE06 single point, with a search for lower states, in our DFT code (80 atoms): 20 s on one H100.", "HSE06 relaxation, with a search for lower states, in our DFT code (80 atoms): 20 s on one H100.", "HSE06 band edges of the host in our DFT code (40 atoms): 65 s on 16 vCPUs (Intel Xeon).", "HSE06 relaxation of the host's own cell in our DFT code (40 atoms): 213 s on 8 vCPUs (Intel Xeon).", "HSE06 band edges of the host in our DFT code (40 atoms): 107 s on 8 vCPUs (AMD EPYC).", "HSE06 relaxation, with a search for lower states, in our DFT code, 3 runs (80 atoms): 1,714 to 5,205 s each on 8 vCPUs (Intel Xeon).", "DD-RSH-CAM single point, with a search for lower states, in our DFT code, 2 runs (80 atoms): 301 to 868 s each on 8 vCPUs (AMD EPYC, Intel Xeon).", "DD-RSH-CAM relaxation, with a search for lower states, in our DFT code, 4 runs (80 atoms): 792 to 8,319 s each on 8 vCPUs (AMD EPYC, Intel Xeon).", "DD-RSH-CAM band edges of the host in our DFT code (40 atoms): 56 s on 16 vCPUs (AMD EPYC).", "DD-RSH-CAM relaxation of the host's own cell in our DFT code (40 atoms): 200 s on 8 vCPUs (AMD EPYC).", "DD-RSH-CAM band edges of the host in our DFT code (40 atoms): 292 s on 8 vCPUs (Intel Xeon).", "HSE06 single point, with a search for lower states, in our DFT code (80 atoms): 177 s on 8 vCPUs (Intel Xeon).", "HSE06 single point of a reference in our DFT code, 2 runs (2 atoms): 6 to 10 s each on 8 vCPUs (AMD EPYC).", "r²SCAN single point, with a search for lower states, in our DFT code, 3 runs (80 atoms): 79 to 114 s each on 8 vCPUs (AMD EPYC).", "r²SCAN single point of a reference in our DFT code, 2 runs (2 atoms): 4 to 9 s each on 8 vCPUs (AMD EPYC)."]}